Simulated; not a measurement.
{"formula": "CoCrO4", "space_group": "Pnma", "property": "refractive index and optical absorption", "method": {"name": "r²SCAN+U by independent particles, moved to HSE06's gap, without excitons, local fields, phonons or spin–orbit coupling", "program": "dft", "known_error": "We have no test on magnets, and in our tests on 54 other crystals with direct gaps over 1.2 eV, it missed the refractive index measured below the gap by 3% on average."}, "notes": ["In a magnet one shift for all transitions is crude, and those within an ion's own shell, which colour many such crystals, are missing.", "The onsets share the error of HSE06's gap. In our tests on 44 magnetic insulators of 3d metals, HSE06 missed the measured gap, mostly an edge of absorption, by 0.7 eV on average, and was usually too wide.", "Coordinates of k are in the reciprocal axes of the conventional cell.", "The remaining notes are on the crystal's structure and ground state.", "In our tests on oxides, the gap in r²SCAN with a U missed measured ones by 0.5 eV on average, and was about as often too wide as too narrow.", "r²SCAN+U can choose the wrong magnetic order, or give one to a crystal that really has none."], "structure": {"cell": {"a": 10.203, "b": 5.98, "c": 4.904}, "sites": [["Co", "4c", 0.2227, 0.25, 0.0653], ["Cr", "4c", 0.4088, 0.25, 0.6271], ["O", "4c", 0.0668, 0.25, 0.8202], ["O", "4c", 0.384, 0.25, 0.3023], ["O", "8d", 0.1651, 0.5297, 0.2697]], "relaxed_in": "r²SCAN+U (U = 2.3 eV on Co and 1 eV on Cr)", "starting_structure": "a calculated one from the Materials Project"}, "values": {"refractive_index_at_long_wavelengths": 2.31, "electronic_permittivity": 5.32, "refractive_index_at_589_nm": 2.51, "refractive_index_at_589_nm_by_polarisation": {"along a": 2.62, "along b": 2.46, "along c": 2.44}, "birefringence_at_long_wavelengths": 0.16, "birefringence_at_589_nm": 0.173, "abbe_number": null, "onset_of_direct_absorption_at_1_per_μm_eV": 2.53, "onset_above_band_gap_eV": 0.12, "onset_of_direct_absorption_at_10_per_μm_eV": 2.94, "direct_absorption_at_589_nm_per_μm": 0, "efficiency_of_an_ideal_solar_cell_0.5_μm_thick_by_direct_absorption_percent": 11.0}, "ground_state": {"method": "r²SCAN+U", "program": "dft", "energy_above_hull_meV_per_atom": 63, "magnetic_order": "antiferromagnetic"}, "notes_on_the_results": {"notes": ["Every transition is moved up by 0.86 eV, which makes the least direct gap 2.52 eV, as in HSE06. The band gap in HSE06 is 2.41 eV, and without phonons nothing is absorbed between the two.", "The transition across r²SCAN+U's least direct gap, at the zone-boundary point k = (0.5, 0, 0), is weak: its Kane energy 2|p|²/m is 0.13 eV, as a mean over polarisations (0.00 along a, 0.39 along b and 0.00 along c). The first transition at that point whose mean Kane energy is 1 eV or more lies 2.44 eV higher.", "Some polarisation reaches 1 per μm at 2.52 eV, and at 2.83 eV all of them do, a spread of 0.30 eV. By axis, it is first reached at 2.75 eV along a, 2.52 eV along b and 2.83 eV along c.", "Up to 10 eV, the mean ε₂, smoothed by 0.1 eV, has 5 peaks, of which the lowest in energy and the most prominent are 4.3 at 3.5 eV, 5.1 at 5.3 eV, 5.4 at 7.2 eV and 5.2 at 8.1 eV.", "The mean index rises by 0.2887 from 656 to 486 nm, for an Abbe number of 5.2, which doesn't count, since the crystal absorbs at or near those wavelengths.", "Sunlight (AM1.5G) offers 7.4 mA/cm² above the band gap of 2.41 eV, of which a film 500 nm thick on a mirror, with no reflection at its front, absorbs 5.7 by direct transitions. With only the radiative loss of a perfect absorber with that gap, a film's efficiency would be 11.0%.", "The remaining notes are on the crystal's structure and ground state.", "The crystal lies 63 meV per atom above another structure of this formula, a measured one (COD 1008104) in space group Cmcm."]}, "run_times": {"this_property": ["HSE06 single point with band energies (24 atoms, 30 k-points, bands at 6 k-points, spin-polarised): 98 s on 16 vCPUs (AMD EPYC).", "r²SCAN+U single point with independent-particle optics (24 atoms, 140 k-points, 70-point k-mesh for the optics, 217 bands, k·p interpolation between the k-points, spin-polarised): 1.7 min on 16 vCPUs (AMD EPYC).", "r²SCAN+U single point with independent-particle optics (24 atoms, 140 k-points, 1 k-point for the optics, 74 empty bands, spin-polarised): 2.0 min on 16 vCPUs (AMD EPYC).", "Together these used 86 vCPU-minutes."]}}